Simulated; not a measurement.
{"formula": "Sc2Ag2Al", "space_group": "Cmmm", "property": "plasma frequency and Fermi velocity", "method": {"name": "r²SCAN", "program": "The DFT code and BoltzTraP2 26.3.1", "known_error": "In our tests on 28 metals, its plasma frequencies missed the measured ones by 13% in the median and were mostly too high, most of all in the magnets Fe and FeSn, at 1.7 and 2.6 times the measured."}, "notes": ["BoltzTraP2 interpolated the bands from 2394 irreducible k-points. The sums over the Fermi surface are at 300 K, without spin–orbit coupling. The plasma frequency is Drude's, unscreened. All electrons are taken to have one mean free path λ, which isn't calculated. Correlations that make electrons heavier are left out.", "These are the figures of the magnetic order that is given, and can change much with that order."], "caution": "The crystal's structure or ground state is in some doubt; see the notes after the results.", "values": {"plasma_frequency_eV": 3.83, "rms_fermi_velocity_1e5_m_per_s": 3.99, "resistivity_times_mean_free_path_1e-16_ohm_m2": 15.1, "lowest_plasma_frequency_eV": 3.02, "highest_plasma_frequency_eV": 4.63, "resistivity_times_mean_free_path_along_best_axis_1e-16_ohm_m2": 11.7, "resistivity_times_mean_free_path_along_worst_axis_1e-16_ohm_m2": 21.5, "spin_polarisation_of_current_percent": -2}, "structure": {"cell": {"a": 4.395, "b": 13.981, "c": 3.143}, "sites": [["Sc", "4i", 0, 0.1116, 0], ["Ag", "4j", 0, 0.3068, 0.5], ["Al", "2c", 0.5, 0, 0.5]], "relaxed_in": "r²SCAN", "starting_structure": "a calculated one from the Alexandria database"}, "ground_state": {"method": "r²SCAN", "program": "dft", "energy_above_hull_meV_per_atom": 73, "magnetic_order": "ferromagnetic", "kind_of_order_is_decided_in_this_method": false}, "notes_on_the_results": {"notes": ["The plasma frequency is 4.63 eV along c, 3.68 along a and 3.02 along b, with a root mean square of 3.83.", "The resistivity times λ is 11.7 × 10⁻¹⁶ Ω m² along c, 15.1 along a and 21.5 along b, with a harmonic mean of 15.1.", "The mean plasma frequency is 2.68 eV for the majority spin and 2.74 eV for the minority spin, which add in squares. In these sums the two spins have 0.44 and 0.24 states per eV and atom, with root-mean-square velocities of 3.46 and 4.83 × 10⁵ m/s. With one relaxation time, the current's spin polarisation is 2%, in favour of the minority spin.", "The remaining notes are on the crystal's structure and ground state.", "The magnetic order is undecided, since the lowest states are too close to rank with confidence. DFT often gives a metal weak moments that the real one lacks, so this one's may not be real."]}, "run_times": {"this_property": ["r²SCAN single point with band energies, 9 runs (5 atoms, 936 k-points, spin-polarised): from 10 s (bands at 149 k-points) to 25 s (bands at 798 k-points) on 16 vCPUs (AMD EPYC), summing to 2.6 min.", "BoltzTraP2, band interpolation and Boltzmann transport, 4 runs (5 atoms): from 7 s (10 bands, 149 irreducible k-points) to 35 s (11 bands, 2,394 irreducible k-points) on 4 vCPUs (AMD EPYC), summing to 63 s.", "Together these used 45 vCPU-minutes."]}}